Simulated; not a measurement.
{"fragment": "CH3C(CH3)O", "formula": "C3H6O", "face": "Al₃Ti(110)", "about": "Part of a network of reactions for the thermal atomic layer deposition of Al3Ti on itself. The slab was cut from the crystal at rev-vdW-DF2's lattice (a = 3.833, c = 8.610 Å), and is 8.1 Å thick, with its lowest 57% of atoms held and Al outermost. In rev-vdW-DF2 it had the lowest surface energy of 23 endings of 9 low-index faces that aren't polar, each in its smallest cell, at chemical potentials midway between those of the film's equilibria with its two neighbouring solids. In rev-vdW-DF2's tests of this slab with Cl, CO and an adatom, a finer k-mesh than the energies' moved an energy of adsorption by up to 0.03 eV (1.9%), a wider cell (where the site was the same) by 0.007 eV (0.5%), and more held layers by 0.07 eV (4.5%), where the percentages are of those energies' mean size.", "method": "Plane-wave PAW DFT. rev-vdW-DF2 made the structures and vibrations, from starts that learned potentials proposed, and r²SCAN+rVV10, optB88-vdW and RPBE are single points on those structures. optB88-vdW is close kin to rev-vdW-DF2, so their agreement shows little, and RPBE has no dispersion, so it binds large fragments too weakly. A star marks what is adsorbed. Each fragment is alone in its cell on a clean face, where a film that grows is crowded and rough. Energies are electronic, with no zero-point energy unless they say so. The slab is Al66Ti18, with its lowest 48 atoms held, in a cell of 1.40 nm² by 25 Å, with a dipole correction. Its k-mesh is 2×2 shifted for structures and 3×3 shifted for energies, which are extrapolated from a Gaussian smearing of 0.2 eV. Each energy had a search for lower electronic states. rev-vdW-DF2's also tested for a magnet, and the other methods have spin only where it found one. Free molecules and solids were relaxed in rev-vdW-DF2 too, in cells and meshes of their own, and each method has one cutoff for them and the slab. Atoms count as bonded within 1.22 times the sum of their covalent radii plus 0.1 Å, and hollows of different stacking aren't told apart. Wavenumbers are with the slab held still, so by the reduced mass the stretch of a bond to one of its atoms is too low, by up to about half where that atom is much the lighter.", "search": "The learned potential PET-MAD relaxed 112 starts, which were made by docking it at random sites. It then tried 64 changes to the lowest. Another learned potential relaxed 144 more starts. DFT relaxed 5 of the proposed structures.", "known_errors": ["Against 9 binding energies of H, O and small molecules on Ru, Rh and Ir, derived from measurements, the mean absolute error was 0.33 eV (29% of the mean size) in rev-vdW-DF2, 0.49 (43%) in r²SCAN+rVV10, 0.33 (29%) in optB88-vdW and 0.29 (25%) in RPBE. In rev-vdW-DF2, all of them were too strong. RPBE's error is mostly that of NH₃ and two alkanes, which it binds too weakly or not at all. In rev-vdW-DF2, 7 differences between them of over 0.2 eV (0.61 on average) were 25% off, and 100% had the right sign. So rev-vdW-DF2 missed our pass mark (0.2 eV and 25%, with differences under 50% off and 85% right in sign). Trends between faces are barely tested. No measured case had a halogen, a precursor or a large ligand, or was on Mo or a compound.", "A random 75 early fragments were searched again, about three times as hard and from another seed. In rev-vdW-DF2 that found a state over 0.1 eV lower (3% of a mean formation energy) in 6 of them, by at most 0.8 eV. The larger ones among them had had about 50 to 65 starts on PET-MAD, where later ones have 112."], "adsorption_energy_eV": {"reaction": "CH3C(CH3)O(g) → CH3C(CH3)O*", "rev-vdW-DF2": -1.19, "r²SCAN+rVV10": -1.22, "optB88-vdW": -1.33, "RPBE": -0.09, "range": "1.24 eV, 130% of their mean size (0.14 eV without RPBE)", "signs": "agree"}, "formation_energy_eV": {"reaction": "3 CH4(g) + H2O(g) → CH3C(CH3)O* + 4 H2(g)", "rev-vdW-DF2": 1.67, "r²SCAN+rVV10": 2.01, "optB88-vdW": 1.48, "RPBE": 3.09, "range": "1.61 eV, 78% of their mean size (0.53 eV without RPBE)", "signs": "agree"}, "desorption": {"about": "Whole, by detailed balance with an ideal gas, assuming that every collision sticks with no barrier, on 15 sites a nm². It may react sooner. The adsorbate's atoms vibrate harmonically on a rigid slab, with imaginary modes and those under 50 cm⁻¹ raised to that, which understates the entropy of what is loosely bound.", "°C": [200, 300, 400], "rev-vdW-DF2_zero_point_change_on_adsorbing_eV": 0.03, "free_energy_of_adsorption_at_10_Pa_eV": {"rev-vdW-DF2": [0.22, 0.51, 0.79], "r²SCAN+rVV10": [0.19, 0.48, 0.76], "optB88-vdW": [0.08, 0.37, 0.66]}, "log10_rate_constant_per_s": {"rev-vdW-DF2": [6.3, 8.4, 9.9], "r²SCAN+rVV10": [6.0, 8.2, 9.7], "optB88-vdW": [4.9, 7.3, 8.9], "range": [1.4, 1.1, 1.0]}, "unbound_at_this_structure_or_too_weakly_bound_for_a_rate_in": ["RPBE"]}, "in_rev-vdW-DF2": {"bonded": "C to 1 Al; O to 1 Al and 1 Ti", "bonds_to_the_slab_Å": {"C5–Al(s)": [2.01], "O10–Al(s)": [1.81], "O10–Ti(s)": [2.2]}, "own_bonds_Å": {"C1–C5": 1.51, "C5–C6": 1.52, "C5–O10": 1.51}, "bader_charge_e": "not given, as its basins were doubtful", "work_function_eV": {"clean": 4.3, "with_it": 4.09}, "d_band_centre_of_the_bonded_atoms_when_clean_eV": 1.23, "largest_move_of_a_slab_atom_Å": 0.44, "wavenumbers_cm-1": "95 124 154 166 223 226 274 284 413 506 546 718 891 906 970 1058 1143 1153 1337 1354 1408 1415 1430 1438 2878 2889 2934 2959 2990 2996", "poses_and_their_eV_above_it_on_the_structures_mesh": [["C to 1 Al; O to 1 Al and 1 Ti", 0.0], ["C to 1 Al; O to 1 Al", 0.22], ["C to 1 Ti; O to 2 Al and 1 Ti", 0.28]], "structure_Å": "C1 0.00 0.00 2.56; H2 0.78 0.55 3.13; H3 -0.53 0.72 1.91; H4 -0.73 -0.41 3.27; C5 0.62 -1.13 1.76; C6 1.35 -2.08 2.69; H7 1.84 -2.92 2.15; H8 2.12 -1.55 3.27; H9 0.64 -2.54 3.39; O10 1.61 -0.55 0.79; Al(s) -0.42 -1.89 0.22; Ti(s) 1.24 0.48 -1.12; Al(s) 2.75 -1.70 -0.02"}, "run_times": ["a search for a fragment's poses with the learned potential PET-MAD (94 atoms): 616 s on 16 vCPUs (AMD EPYC).", "relaxations with a learned potential, and not DFT (94 atoms): 27 s on one shared H100.", "rev-vdW-DF2 relaxation of a slab, 6 runs (84 to 94 atoms): 22 to 535 s each on 16 vCPUs (AMD EPYC, Intel Xeon).", "rev-vdW-DF2 single point on a slab, with a search for lower electronic states, 3 runs (84 to 94 atoms): 16 to 228 s each on 16 vCPUs (AMD EPYC).", "r²SCAN+rVV10 single point on a slab, with a search for lower electronic states, 2 runs (84 to 94 atoms): 87 to 111 s each on 16 vCPUs (AMD EPYC).", "optB88-vdW single point on a slab, with a search for lower electronic states, 2 runs (84 to 94 atoms): 23 to 38 s each on 16 vCPUs (AMD EPYC).", "RPBE single point on a slab, with a search for lower electronic states, 2 runs (84 to 94 atoms): 21 to 41 s each on 16 vCPUs (AMD EPYC, Intel Xeon).", "rev-vdW-DF2 force constants of an adsorbate by finite differences in the DFT code, 2 runs (94 atoms): 329 to 515 s each on 16 vCPUs (AMD EPYC, Intel Xeon)."]}